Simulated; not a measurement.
{"formula": "Rb3Ag2CeCl9", "space_group": "P-3m1", "property": "effective masses", "method": {"name": "r²SCAN+rVV10 without spin–orbit coupling or phonons, as the bare bands' conductivity masses, averaged over each edge's carriers at 300 K", "program": "The DFT code and BoltzTraP2 26.3.1"}, "notes": ["A carrier's mass is the harmonic mean over directions.", "The distance to the next band is the least at one k-point, among the states within 0.1 eV of the edge.", "A density-of-states mass gives the effective density of states at 300 K, and can lie under the conductivity mass where a band isn't parabolic.", "Spin–orbit coupling splits a degenerate valence top, and can make the holes' density-of-states mass lighter.", "Values are capped at 50 mₑ. A heavier mass is only rough, and the interpolation's noise can make it far too light.", "The remaining notes are on the crystal's structure and ground state.", "r²SCAN+rVV10 puts Cu's and Ag's filled d levels too high, so such a compound's gap is typically 1 to 2 eV too narrow, and can close."], "caution": "Some of these results are doubtful; see the notes after them.", "structure": {"cell": {"a": 7.408, "c": 9.318}, "sites": [["Rb", "1a", 0, 0, 0], ["Rb", "2d", "1/3", "2/3", 0.2732], ["Ag", "2d", "1/3", "2/3", 0.8436], ["Ce", "1b", 0, 0, 0.5], ["Cl", "3e", 0.5, 0, 0], ["Cl", "6i", 0.1665, 0.8335, 0.6653]], "relaxed_in": "r²SCAN+rVV10", "starting_structure": "a calculated one from the Alexandria database"}, "values": {"electron_mass_mₑ": "over 50", "electron_masses_by_direction_mₑ": {"in the ab plane": "over 50", "along c": "over 50"}, "electron_density_of_states_mass_mₑ": 30, "effective_density_of_conduction_states_at_300_K_per_cm3": 4.2e+21, "conduction_bottom_at": "A", "distance_to_the_next_conduction_band_eV": 0.23, "hole_mass_mₑ": 5.3, "hole_masses_by_direction_mₑ": {"in the ab plane": 4.4, "along c": 8.8}, "hole_density_of_states_mass_mₑ": 7.9, "effective_density_of_valence_states_at_300_K_per_cm3": 5.6e+20, "valence_top_at": "Γ", "distance_to_the_next_valence_band_eV": 0.0}, "ground_state": {"method": "r²SCAN+rVV10", "program": "dft", "energy_above_hull_meV_per_atom": 38, "magnetic_order": "none"}, "notes_on_the_results": {"notes": ["The conduction band comes within 0.02 eV of its bottom at Γ too.", "Electrons, whose edge lies at A: 28000 mₑ in the ab plane and 24000 along c, with a harmonic mean of 27000. Their band comes within 0.02 eV of that edge at Γ, where the gap counts as direct. Their density-of-states mass, with all bands and valleys, is 30.4 mₑ. At the edge's own wavevector, the next band lies 0.25 eV higher. Among the states within 0.1 eV of the edge, that vertical distance falls to about 0.23 eV.", "Two bands meet at the valence top, to within 5 meV.", "HSE06 puts the conduction bottom at M, so the electrons' masses may differ from these.", "The gap of these bands, 0.18 eV, is well under HSE06's with spin–orbit coupling, 0.86, so their edges may be other states than the real ones, or have other shapes.", "The conduction band may be cerium's 4f, which r²SCAN misplaces."], "on_the_method": {"known_error": "We have no test on bands as narrow as its electrons' and holes', whose masses depend strongly on the functional, and whose real carriers often hop as small polarons."}}, "run_times": {"this_property": ["r²SCAN+rVV10 single point with band energies, 6 runs (15 atoms, 72 k-points): from 9 s (bands at 44 k-points) to 60 s (bands at 320 k-points) on 16 vCPUs (Intel Xeon), summing to 3.2 min.", "r²SCAN+rVV10 single point with band energies (15 atoms, 72 k-points, bands at 1 k-point): 21 s on 4 vCPUs (AMD EPYC).", "BoltzTraP2, band interpolation and Boltzmann transport (15 atoms, 9 bands, 233 irreducible k-points): 7 s on 4 vCPUs (AMD EPYC).", "Together these used 53 vCPU-minutes."]}}